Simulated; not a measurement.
{"formula": "InCrAsO6", "space_group": "P4_2nm", "property": "relaxed structure and formation energy", "method": {"name": "r²SCAN+U (U = 1 eV on Cr)", "program": "dft", "known_error": "On oxides and halides with a U in our tests, it missed measured formation enthalpies by 0.03 eV per atom and volumes by 1% on average. Its competing phases and elements may have used any of our builds. Put on one zero, their energies agreed within 0.13 meV per atom in nine of ten, but about one magnetic run in fifty ended in another state."}, "notes": ["A learned potential took the relaxation's first steps, and DFT finished it. No distortion of lower symmetry was looked for, except any that an order of spins or orbitals brings, so the crystal may be unstable against one.", "The hull is built from a list of measured and predicted phases of these elements, in the same method. Most of those were relaxed by a learned potential and then loosely by DFT, which in a few left the potential's cell as it was.", "The energies of the metals with a U, and of O₂, F₂ and Cl₂, each have a shift that is fitted to measured formation enthalpies.", "A label such as O1 counts that element's sites, in the structure's order.", "Our list of phases has no other structure of this formula, so none was compared.", "r²SCAN+U can choose the wrong magnetic order, or give one to a crystal that really has none."], "caution": "Some of these results are doubtful; see the notes after them.", "structure": {"cell": {"a": 4.548, "c": 9.026}, "sites": [["In", "2a", 0, 0, 0], ["Cr", "2a", 0, 0, 0.3306], ["As", "2a", 0, 0, 0.6638], ["O", "4c", 0.1767, 0.1767, 0.5041], ["O", "4c", 0.2036, 0.2036, 0.8133], ["O", "4c", 0.2166, 0.2166, 0.1777]], "relaxed_in": "r²SCAN+U (U = 1 eV on Cr)", "before_relaxation": {"source": "a calculated one from the Alexandria database", "space_group": "P4_2nm", "cell": {"a": 4.623, "c": 9.174}, "sites": [["In", "2a", 0, 0, 0], ["Cr", "2a", 0, 0, 0.3308], ["As", "2a", 0, 0, 0.664], ["O", "4c", 0.1767, 0.1767, 0.5045], ["O", "4c", 0.2017, 0.2017, 0.8139], ["O", "4c", 0.2153, 0.2153, 0.1774]]}}, "values": {"formation_energy_eV_per_atom": -1.697, "energy_above_hull_meV_per_atom": 127, "band_gap_eV": 0.4, "gap_is_direct": true, "least_direct_gap_eV": 0.4, "density_g_per_cm3": 6.01, "volume_Å3_per_atom": 10.37, "magnetic_order": "ferromagnetic", "kind_of_order_is_decided_in_this_method": true, "net_moment_μB_per_formula_unit": 2.0, "dimensions_of_bonding": 3, "is_polar": true, "nearest_neighbours_Å": {"As–O": 1.83, "Cr–O": 1.91, "In–O": 2.08}, "neighbours": {"In": "6 O (2 at 2.08, 2 at 2.12 and 2 at 2.13 Å) [InO₆ octahedron, angles 76 to 101°]", "Cr": "6 O (2 at 1.91, 2 at 1.93 and 2 at 1.96 Å) [CrO₆ octahedron, angles 72 to 99°]", "As": "6 O (2 at 1.83, 2 at 1.84 and 2 at 1.88 Å) [AsO₆ octahedron, angles 77 to 98°]", "O1": "1 As at 1.84 Å, 1 Cr at 1.93 Å and 1 In at 2.08 Å", "O2": "1 As at 1.88 Å, 1 Cr at 1.91 Å and 1 In at 2.13 Å", "O3": "1 As at 1.83 Å, 1 Cr at 1.96 Å and 1 In at 2.12 Å"}, "shortest_distances_of_other_pairs_Å": {"In–Cr": 2.98}, "lowest_mixture_of_other_formulas": [{"formula": "InAsO4", "space_group": "Pbcn", "share_of_atoms": 0.667, "formation_energy_eV_per_atom": -1.697, "structure_is_from": "our own calculations"}, {"formula": "CrO2", "space_group": "P4_2/mnm", "share_of_atoms": 0.333, "formation_energy_eV_per_atom": -2.077, "structure_is_from": "the Materials Project"}], "energy_above_that_mixture_meV_per_atom": 127}, "notes_on_the_results": {"notes": ["Through its 6 O, In shares edges with 1 Cr and 1 As, and corners with 4 Cr and 4 As. Through its 6 O, Cr shares edges with 1 In and 1 As, and corners with 4 In and 4 As. Through its 6 O, As shares edges with 1 In and 1 Cr, and corners with 4 In and 4 Cr.", "The formation energy is relative to tetragonal In, Cr's fitted energy, black As (not its usual form) and O₂'s fitted energy.", "Occupations of the d shells' natural orbitals, out of 1 for each spin, with U = 1 eV on Cr: Cr, majority 0.98, 0.97, 0.45, 0.38, 0.37 and minority 0.30 × 2, 0.19, 0.14, 0.09.", "The electrons with a U may settle in several states, and this is the lowest that a search found in this cell.", "The band gap is direct, at Γ. Both edges of the gap belong to the majority spin.", "In our tests on oxides of tetravalent or pentavalent Cr, so narrow a gap in r²SCAN with a U was typically a quarter of HSE06's. So it may be several times too narrow, though the only one that we could set against measurement was too wide."]}, "run_times": {"relaxation_and_ground_state": ["The learned potential PET-OMat, first guess at the structure, which DFT may not use (18 atoms): 10 s on 4 vCPUs (AMD EPYC).", "r²SCAN+U single point (18 atoms, 75 k-points, spin-polarised): 17 s on 4 vCPUs (AMD EPYC).", "r²SCAN+U search for the lowest filling of the orbitals, 2 runs (18 atoms, 18 k-points, spin-polarised, light settings): 13 to 57 s each on 4 vCPUs (AMD EPYC).", "r²SCAN+U single point, 17 runs: from 10 s (18 atoms, 64 k-points, light settings) to 42 s (18 atoms, 192 k-points, spin-polarised) on 4 vCPUs (AMD EPYC), summing to 6.7 min.", "r²SCAN+U single point, 11 runs (spin-polarised): from 12 s (36 atoms, 32 k-points, light settings) to 2.6 min (72 atoms, 64 k-points) on 16 vCPUs (AMD EPYC), summing to 6.9 min.", "r²SCAN+U relaxation, 2 runs (spin-polarised): 21 s (18 atoms, 100 k-points, 6 steps) and 62 s (36 atoms, 128 k-points, 5 steps) on 16 vCPUs (AMD EPYC).", "r²SCAN+U single point with band energies, 2 runs (18 atoms, 256 k-points, spin-polarised): 16 s (bands at 6 k-points) and 27 s (bands at 72 k-points) on 16 vCPUs (AMD EPYC).", "Together these used 3.0 vCPU-hours."]}}